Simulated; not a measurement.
{"formula": "Bi6RuO12", "space_group": "P-1", "property": "lattice thermal conductivity", "of": {"temperature_K": 300}, "method": {"name": "the phonons' Boltzmann equation with three-phonon, four-phonon and isotope scattering but none by electrons or spins, and wave-like tunnelling between branches, on forces from r²SCAN", "program": "The DFT code, phono3py 4.13 and FourPhonon 1.3, with our own scripts for the force constants", "known_error": "Our test against measurement left out runs that failed such a check."}, "notes": ["The crystal is taken as perfectly ordered, and any mixing of its elements on one kind of site, as in a solid solution, would usually lower the conductivity, and greatly if their masses differ widely.", "The forces are those of the antiferromagnetic state that was calculated, at 0 K. Heat that the spins carry is left out, and so is their scattering of phonons. That scattering would lower the lattice's part, above all where the spins are disordered. In r²SCAN the crystal has no gap, or one of under 0.1 eV. Heat that electrons carry, which is most of a good metal's, is left out, and so is their scattering of phonons. In our test, InAs, InSb and black phosphorus, whose calculated gaps are under 0.1 eV, came within 13% of their measured conductivities. Cu, TiC and θ-TaN came within 15% of the lattice's part in published calculations that have that scattering, but W was 4 times as high. Al was about 2 to 3.5 times as high as published even without it. TiN, HfN, TaC and NbC, which were checked for their high values, were 4 to 9 times as high as published lattice parts.", "An element's sites are numbered in the order in which the structure lists them.", "The supercells' electrons are smeared by 0.2 eV, which weakens any anomaly that comes from the Fermi surface.", "Wavevectors q are in the reciprocal axes of the conventional cell.", "The vibrations are calculated without spin–orbit coupling, which can shift them with such heavy atoms.", "The remaining notes are on the crystal's structure and ground state.", "Without a U, r²SCAN can turn an insulating oxide or halide with moments into a metal.", "The magnetic orders were compared without spin–orbit coupling, which is strong on Ru, and can change which is lowest.", "r²SCAN can give a metal moments that are too large, or that the real one lacks, and can choose the wrong order."], "caution": "Some of these results are doubtful; see the notes after them.", "structure": {"cell": {"a": 6.677, "b": 6.685, "c": 6.745, "alpha": 98.67, "beta": 101.7, "gamma": 100.15}, "sites": [["Bi", "2i", 0.1476, 0.5865, 0.2908], ["Bi", "2i", 0.2913, 0.1429, 0.5837], ["Bi", "2i", 0.4176, 0.7075, 0.8531], ["Ru", "1a", 0, 0, 0], ["O", "2i", 0.0144, 0.7153, 0.9351], ["O", "2i", 0.0716, 0.9769, 0.2895], ["O", "2i", 0.1747, 0.4158, 0.5426], ["O", "2i", 0.2948, 0.0684, 0.9898], ["O", "2i", 0.4256, 0.5514, 0.1772], ["O", "2i", 0.4412, 0.8003, 0.5583]], "relaxed_in": "r²SCAN", "starting_structure": "a calculated one from the Alexandria database"}, "values": {"conductivity_W_per_m_K": null}, "ground_state": {"method": "r²SCAN", "program": "dft", "energy_above_hull_meV_per_atom": 25, "magnetic_order": "antiferromagnetic"}, "notes_on_the_results": {"notes": ["The conductivity isn't settled, since the fitted force constants miss the cubic forces by 25.1%, where the limit is 25%. That is a failure of the fit, which in a magnet or a metal can come of the electrons changing their state as the atoms move.", "The solution itself came to 1.44 W/(m K), as a mean over directions. That and the figures below may be far off, and count as no values. The force constants were fitted to the forces in 70 randomly displaced supercells, without the long-range forces of Born charges, which need a gap.", "By direction, the solution came to 1.31 W/(m K) along a, 1.39 along b and 1.46 along c, and its principal values are 1.21, 1.35 and 1.75. The lowest lies 34° from a.", "The heat capacity is 2.36 MJ/(m³ K). In displacements as large as classical thermal motion's, the cubic forces are 17% of the harmonic ones. The strongest bonds set that figure, which says little of a loosely held atom. Over all the modes, most of which carry little heat, the phonons' widths are on average 5.1% of their frequencies. Four-phonon collisions make 13% of the scattering of those that carry the heat.", "Half of the heat is carried by phonons below 36 cm⁻¹, and nine tenths below 182, in a spectrum that reaches 643 and whose widest gap runs from 393 to 432. Half is carried by free paths of over 11 nm, in modes that hold 0.98% of the heat capacity. Half is carried by phonons that are faster than 1.9 km/s, and half by those that live longer than 5.5 ps. These medians follow whichever modes still carry the heat, so more scattering can raise them.", "By frequency, in steps of 50 cm⁻¹ from zero, the shares of the heat are 69, 16, 4, 2, 3 and 2%, with 4% above 300. By branch, counted from the lowest at each wavevector, the first 6 carry 26, 29, 18, 3, 1 and 1%, and the other 51 together 22%.", "These are the 8 modes with the largest shares of the heat on this mesh of 343 wavevectors, each with its number of equivalent wavevectors, its frequency, speed and lifetime, and their joint share: branch 3 at q = (1/7, 0, 0), ×2, 28 cm⁻¹, 3.7 km/s, 13 ps, 2.6%; branch 3 at q = (0, 0, 1/7), ×2, 29 cm⁻¹, 3.8 km/s, 11 ps, 2.3%; branch 3 at q = (0, 1/7, 0), ×2, 28 cm⁻¹, 3.7 km/s, 11 ps, 2.2%; branch 2 at q = (1/7, 0, −1/7), ×2, 19 cm⁻¹, 2.2 km/s, 29 ps, 2.1%; branch 2 at q = (0, 0, 1/7), ×2, 16 cm⁻¹, 2.4 km/s, 21 ps, 1.8%; branch 2 at q = (0, 1/7, −1/7), ×2, 19 cm⁻¹, 2.3 km/s, 21 ps, 1.6%; branch 2 at q = (0, 1/7, 0), ×2, 18 cm⁻¹, 2.4 km/s, 19 ps, 1.6%; branch 2 at q = (1/7, 0, 0), ×2, 17 cm⁻¹, 2.2 km/s, 19 ps, 1.4%. The modes nearest Γ also stand for the longer waves that the mesh misses, so their shares, and those of the lowest frequencies, depend on the mesh.", "It would be 11% higher without four-phonon scattering, the same with one isotope of each element, and the same by relaxation times, which treat every collision as resisting the flow. Tunnelling between modes gives 28% of it, or 0.40 W/(m K), which is left out of the shares of the heat above. Our own correction for the longest sound waves, which phono3py's mesh samples poorly, gives 10% of the conductivity. In grains of 100 nm, whose walls scatter every phonon, it is 1.28 W/(m K), or 89% as much. Of the heat in those grains, tunnelling aside, half is carried below 40 cm⁻¹ and nine tenths below 212, and the lowest three branches carry 69%. With the bulk crystal's tunnelling, the conductivity within such a grain is 1.16 W/(m K) along a, 1.24 along b and 1.30 along c. Tunnelling isn't calculated again for the mean values without four-phonon scattering, with one isotope of each element and in grains, but is held at 0.40 W/(m K).", "By the fitted force constants, the lowest optical mode at Γ is 67 cm⁻¹, with 95% of its kinetic energy on Bi (58% on Bi3 and 28% on Bi2); and the lowest mode of the waves that double the cell, at q = (1/2, 1/2, 0), is 37 cm⁻¹, with 80% of its kinetic energy on Bi (45% on Bi2 and 22% on Bi3) and 12% on O. Under 40 cm⁻¹ the fit can be off by tens of cm⁻¹, and can hide a weak instability.", "At 300 K its phonons are strongly damped. Heat then also shifts their frequencies, which is left out, and can change the value by a third or more.", "A separate calculation of its harmonic spectrum, by frozen waves, found no imaginary mode at its own wavevectors.", "The remaining notes are on the crystal's structure and ground state.", "The crystal's relaxation began in space group R-3 with 19 atoms in the primitive cell, and didn't keep that symmetry.", "Against the structure on which the magnetic orders were first compared, the lowest one's relaxation strains the crystal by up to 2.0% and shifts atoms by up to 0.12 Å."]}, "run_times": {"this_property": ["Drawing of randomly displaced supercells: 5 s on 4 vCPUs (AMD EPYC).", "r²SCAN single point, 57 runs (spin-polarised): from 2.2 min (114 atoms, 12 k-points) to 8.5 min (190 atoms, 12 k-points) on 16 vCPUs (AMD EPYC), summing to 4.3 h.", "r²SCAN single point, 17 runs (spin-polarised): from 3.6 min (190 atoms, 12 k-points) to 26 min (190 atoms, 30 k-points) on 32 vCPUs, summing to 2.0 h.", "phono3py and FourPhonon, phonon Boltzmann transport with three-phonon scattering and randomly sampled four-phonon processes, after a fit of force constants to given forces (19 atoms, 343 three-phonon q-points): 13 min on 16 vCPUs (AMD EPYC).", "Together these used 136 vCPU-hours."]}}